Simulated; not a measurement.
{"film": "amorphous In–Ga–Zn oxide (In:Ga:Zn = 1:2:1)", "defect": "one F in place of an O", "series": "F atoms in place of O in amorphous In–Ga–Zn oxide (In:Ga:Zn = 1:2:1), from site to site", "method": "Plane-wave PAW DFT in our DFT code, at the one k-point (¼, ¼, ¼) and at the film's own fixed lattice. r²SCAN found the structures, with the middle of a smooth cutoff at 330 eV in the searches and then at 540 eV. HSE06, DD-PBE0 and HISS are single points at those structures, at 510 eV. DD-PBE0 has 1/ε∞ = 0.287 of exact exchange, by the film's calculated ε∞, and HISS is a double range-separated hybrid. An even number of electrons was relaxed without spin, and then tested for a lower magnetic state in r²SCAN, but not in the hybrids. \"HSE06, relaxed\" is no single point, but has each structure converged again in HSE06. At each charge DFT relaxed starting structures about the site. Where a first round of those gave a form of the wanted sort, with an even number of electrons, a learned potential proposed more. The lowest form of that sort was taken, which needn't be the lowest in the cell. Where hops were searched, it then settled, step by step, into any lower minimum that it reaches with its charge kept, either over less than 0.2 eV or, if that minimum is no hop away, by a way no higher than its lowest hop. The film wasn't annealed about it. At +1 it's the ion F⁻ at the chosen O's site, or within 2.5 Å of it. At −1, r²SCAN searched for a form that traps two further electrons on metals, of which one lies within 4.2 Å of that site or of the ion. Where there is none, or the level (+1/−1) lies over the conduction edge, it's a shallow donor as far as this search shows, and any such trap is at most metastable. Its starts had the ion at or beside its site, so that form and level are for an ion that has had no time to diffuse away. Parting into a neutral vacancy and a distant ion is often lower, and is estimated apart, where both were calculated. That adds the vacancy's formation energy to that of the added ion that is its cell's lowest in r²SCAN, with no interaction or barrier. Charge 0 wasn't searched, since all three traps of one electron that we tested gave it to the band in a larger cell. A formation energy has the Fermi level at the same method's conduction edge, counts F from ½F₂ and O from ½O₂ at rest, and has Kumagai and Oba's correction for a charge's images. A level (q/q′) is the Fermi level at which those charges' lowest forms tie. Unless they say otherwise, levels are counted from the same method's conduction edge in the perfect cell, with its atoms at rest, so a positive one is in the band. The valence edge is that cell's highest filled level, and a level under it means that the holes would rather be in the band. Two charges' forms may lie at different places, and what is calculated from both then includes the energy of that move. The edges are from a 2×2×2 mesh through Γ. Electrons that spread over more than a quarter of the atoms are the band's, and give no value. Atoms' charges and spins, lengths and harmonic wavenumbers are r²SCAN's, the last with all but the defect's own atoms held. A free energy adds the ideal gases, those atoms' modes and an O₂'s spin states, less the chosen O's three modes for each O of the film that those atoms include or replace, and no other change in the film's vibrations or edges. To see whether the glass itself had relaxed, each of r²SCAN's forms was undone and relaxed, which can miss a gain. A form one hop away wasn't, and may include one. It's the end of a hop that was recorded, and others may end lower. In, Ga and Zn count as bonded to O, F or N within 2.65, 2.35 and 2.5 Å, and to Cl within 0.35 more. Two anions are bonded within 2.1 Å, or 2.3 with Cl. A metal's count of O leaves out an added O₂. Its bond to O is broken or made if it passes that length by 0.15 Å on both sides. Coordinates are in Å from the middle of the defect's anions, or from the O that has most of a lone hole, as are a form's distances to the chosen site and to other forms. The film's change leaves out any atom that is added or taken out, with its bonds.", "film's_making": "The film is modelled by 8 cubic, periodic and stoichiometric cells of 171 atoms, with no surface and no hydrogen of their own. A learned potential cooled each from a melt, at 10 K/ps from 1,900 to 700 K, at no pressure. r²SCAN relaxed the cells to zero pressure, though a cube keeps a shear stress of about 1 GPa, and aged them: it put a vacancy (neutral, and +2) or a proton at each O, or a hydride beside each metal atom, relaxed, undid that and relaxed again, and kept any form that was over 0.04 eV lower with no O–O or metal–metal bond. A wider search can still find lower ones. A sputtered or ALD film isn't made so, and its structure may differ.", "known_errors": "At 30 sites of ten such defects in three compositions, r²SCAN's search was repeated with up to twice the starts and other random shakes. Of their 55 forms, 51 kept their energy within 0.05 eV. The other four differed by 0.3 to 0.5 eV (20 to 35% of r²SCAN's mean gap), two each way, so a search can miss a lower form. The two that fell were among the five traps beside F or Cl, so the level (+1/−1) may well be too high, there by 0.15 eV. In cells four times as large, relaxed again in r²SCAN at the lower cutoff and with no new search, 55 formation energies moved by 0.13 eV, and 39 levels by 0.12 (root mean squares; both about 9% of that gap). Those of charged added O, of two holes and of two trapped electrons moved by up to 0.5. At the same structures, 16 r²SCAN levels differed in VASP by 0.04 eV, and 47 formation energies by 0.08 (root mean squares; 3 and 6% of that gap). From each method's conduction edge, 27 two-electron levels of added O, and of N, F or Cl in an O's place, lay on average 0.60 eV higher in r²SCAN than in the RPA with G₀W₀'s edge, and 0.42 higher in HSE06 (20 and 14% of G₀W₀'s gap). DD-PBE0's and HISS's differed from the RPA's by 2 and 4% of it (root mean squares).", "lab_check": "No energy or level of this defect in an amorphous film was compared with a measurement, so those and their trends with composition are unchecked. In crystals, the enthalpies of making ZnF₂ and GaF₃ from their metals' oxides and F₂, with O₂ given off, were compared with measured ones, at 298 K and with r²SCAN's harmonic modes. HSE06's were 2.5% off (0.05 eV for each F; a root mean square), within our bar of 0.2 eV, r²SCAN's and DD-PBE0's 3%, and HISS's 6%. In crystalline In₂O₃ and ZnO, r²SCAN's search found no form that traps further electrons. That agrees with measured films of In₂O₃ and (Mg,Zn)O, in which F is a shallow donor, though most of their F gives no carrier. HSE06's gap of amorphous InGaZnO₄ is 21% under measured ones, and DD-PBE0's and HISS's are 8 to 9% over.", "cell": {"atoms": "In18 Ga36 Zn18 O99", "side_Å": 12.86, "film's_density_g/cm³": 5.66}, "site": "cell 1, site 136 (Ga3), an O that was chosen at random, apart from its cell's others", "that_O_in_the_perfect_film": {"its_metals_(and_how_many_O_each_has)": "Ga at 1.88 Å (5 O), Ga at 1.93 Å (5 O), Ga at 1.98 Å (5 O)", "Bader_charge_e": -1.35, "electron's_potential_energy_over_the_mean_at_O_eV": 0.25, "atoms_within_3.5_Å_of_it_xyz": "O 0.00 0.00 0.00; Ga -1.77 0.26 -0.55; Ga 1.65 0.57 0.82; Ga 0.98 -1.07 -1.35; Zn -0.85 0.02 2.37; O 2.42 -1.00 -0.10; O 0.89 1.01 2.50; O -0.39 -2.21 -1.74; O -2.52 0.09 1.37; O -1.56 0.37 -2.39; O 2.08 1.99 -0.36; O 1.38 0.33 -2.54; O -0.12 -1.76 2.45; O -2.53 2.01 -0.31; O -3.04 -1.26 -0.63; Ga 1.76 2.09 -2.18"}, "cell's_gap_eV": {"r²SCAN": 1.49, "HSE06": 2.67, "DD-PBE0": 3.74, "HISS": 3.58, "HSE06, relaxed": 2.74}, "calculated_static_permittivity_in_the_correction": 12.2, "charges": [{"charge": "+1", "starting_structures": "26", "it_is": "a fluoride ion", "its_anions": [{"atom": "F", "its_metals_(and_how_many_O_each_has)": "Ga at 1.92 Å (4 O), Zn at 2.43 Å (4 O)", "Bader_charge_e": -0.81}], "from_the_chosen_site_Å": 0.18, "film's_change": {"furthest_move": "Zn by 0.62 Å", "move_over_0.5_Å": "1 Zn and 1 Ga", "bonds_broken": "1 Zn–O", "bonds_made": "1 Ga–O and 1 Zn–O"}, "atoms_within_3.5_Å_xyz": "F 0.00 0.00 0.00; Ga -1.80 0.13 -0.66; Ga 2.08 0.19 1.10; Ga 1.23 -1.29 -1.58; Zn -0.74 -0.07 2.32; O -2.40 -0.02 1.28; O 2.49 -1.16 -0.26; O 2.24 1.63 -0.29; O -0.31 -2.20 -1.71; O 1.03 0.90 2.49; O -1.45 0.27 -2.45; O -0.03 -1.86 2.30; O 1.46 0.21 -2.65; O -2.49 1.90 -0.40; O -2.98 -1.40 -0.69; Ga 1.90 1.91 -2.09", "its_own_atoms'_wavenumbers_cm⁻¹": [378, 229, 190], "formation_energy_eV": {"r²SCAN": -1.07, "HSE06": -0.84, "DD-PBE0": -0.4, "HISS": -0.48, "HSE06, relaxed": -0.8}, "of_which_the_images'_correction_in_r²SCAN_eV": 0.11, "to_add_for_a_free_energy_eV": {"against": "1 bar of F₂ and 0.2 bar of O₂", "100 °C": -0.07}}, {"charge": "−1", "starting_structures": "48, of which 34 shared their charge with a band, or had no bond to hold it", "it_is": "a fluoride ion, with two electrons trapped near it", "its_anions": [{"atom": "F", "its_metals_(and_how_many_O_each_has)": "Ga at 2.01 Å (3 O), Ga at 2.17 Å (4 O), Zn at 2.49 Å (4 O)", "Bader_charge_e": -0.82}], "trapped_electrons": {"of_the_highest_filled_level": "Ga with 3 O has 21% (and gains 0.69 e), Zn with 3 O has 18% (and gains 0.37 e)", "closest_of_those_metals": "Ga–Zn at 2.72 Å, against 3.41 in the perfect film"}, "from_the_chosen_site_Å": 0.09, "film's_change": {"furthest_move": "O by 2.61 Å", "move_over_0.5_Å": "4 O, 1 In, 1 Zn and 1 Ga", "bonds_broken": "1 In–O, 2 Ga–O and 2 Zn–O", "bonds_made": "3 In–O, 3 Ga–O and 1 Zn–O"}, "atoms_within_3.5_Å_xyz": "F 0.00 0.00 0.00; Ga -1.83 0.62 -0.57; Ga 1.15 -1.10 -1.47; Ga 2.10 0.34 1.18; Zn -0.77 0.11 2.36; O 2.47 -1.03 -0.19; O -0.31 -2.13 -1.72; O -2.44 0.31 1.37; O -1.54 0.44 -2.41; O 2.32 1.76 -0.25; O 1.01 1.05 2.54; O 1.40 0.35 -2.59; O -0.03 -1.66 2.46; O -3.00 -1.09 -0.60; Ga 1.88 2.03 -2.04; Zn -1.39 3.19 0.20", "its_own_atoms'_wavenumbers_cm⁻¹": [305, 246, 193], "trapped_electrons'_Kohn–Sham_level_from_the_conduction_edge_eV": {"r²SCAN": -0.34, "HSE06": -0.87, "DD-PBE0": -1.77, "HISS": -1.31, "HSE06, relaxed": -0.96}, "formation_energy_eV": {"r²SCAN": 1.24, "HSE06": 1.2, "DD-PBE0": 0.81, "HISS": 1.14, "HSE06, relaxed": 1.14}, "of_which_the_images'_correction_in_r²SCAN_eV": 0.07, "to_add_for_a_free_energy_eV": {"against": "1 bar of F₂ and 0.2 bar of O₂"}}], "between_the_charges'_forms_in_r²SCAN_Å": {"+1 and −1": 0.2}, "levels_from_the_conduction_edge_eV": {"(+1/−1)": {"r²SCAN": 1.16, "HSE06": 1.02, "DD-PBE0": 0.61, "HISS": 0.81, "HSE06, relaxed": 0.97}}, "stablest_of_these_charges_at_the_conduction_edge,_before_any_hop": {"r²SCAN": "+1", "HSE06": "+1", "DD-PBE0": "+1", "HISS": "+1", "HSE06, relaxed": "+1"}, "those_methods_agree_on_it": true, "formation_energy_of_this_site's_bare_vacancy,_before_any_settling_elsewhere,_by_charge_eV": {"+2": {"r²SCAN": 3.21, "HSE06": 3.43, "DD-PBE0": 4.38, "HISS": 4.41, "HSE06, relaxed": 3.51}, "0": {"r²SCAN": 4.09, "HSE06": 3.95, "DD-PBE0": 4.02, "HISS": 4.34, "HSE06, relaxed": 3.94}}, "energy_of_filling_it_from_½F₂,_with_electrons_at_the_conduction_edge_eV": {"from charge 0 to +1": {"r²SCAN": -5.16, "HSE06": -4.78, "DD-PBE0": -4.42, "HISS": -4.83, "HSE06, relaxed": -4.74}, "from charge +2 to +1": {"r²SCAN": -4.27, "HSE06": -4.27, "DD-PBE0": -4.78, "HISS": -4.89, "HSE06, relaxed": -4.31}}, "if_it_parts_into_that_vacancy_and_a_distant_ion": {"added_ions_compared_in_this_cell": 2, "formation_energy_of_the_lowest_at_−1_eV": {"r²SCAN": -3.1, "HSE06": -3.07, "DD-PBE0": -3.59, "HISS": -3.8, "HSE06, relaxed": -3.09}, "its_sum_with_the_neutral_vacancy's_eV": {"r²SCAN": 0.99, "HSE06": 0.88, "DD-PBE0": 0.43, "HISS": 0.55, "HSE06, relaxed": 0.85}, "that_sum_over_the_searched_form_at_−1_eV": {"r²SCAN": -0.26, "HSE06": -0.32, "DD-PBE0": -0.38, "HISS": -0.59, "HSE06, relaxed": -0.29}, "level_(+1/−1)_with_that_sum,_from_the_conduction_edge_eV": {"r²SCAN": 1.03, "HSE06": 0.86, "DD-PBE0": 0.42, "HISS": 0.51, "HSE06, relaxed": 0.82}}, "notes": ["At charge −1, in r²SCAN, the highest filled level lies within 0.55 eV of the conduction edge, so in a larger cell the band may take its electrons.", "At charge −1, the film doesn't go back once the defect is undone, but in r²SCAN stays 0.50 eV over where it began.", "In r²SCAN, HSE06, DD-PBE0, HISS and relaxed HSE06 it's a shallow donor here, unless the ion can leave its site behind, and this form at −1 is at most metastable."], "note_on_the_runs": "A run of rough relaxations has up to four, with the time of all and the steps of the longest.", "run_times": ["rough r²SCAN relaxations of a search, in our DFT code, 30 runs (171 atoms): 111 to 3,573 s each on 4 vCPUs (AMD EPYC, Intel Xeon).", "relaxations with a learned potential, and not DFT (171 atoms): 6 s on one shared H100.", "r²SCAN relaxation and single point, in our DFT code, 3 runs (171 atoms): 457 to 1,077 s each on 8 vCPUs (Intel Xeon).", "single points in HSE06, DD-PBE0, HISS, with the search for lower states, in our DFT code, 2 runs (171 atoms): 50 to 57 s each on one H100.", "HSE06 relaxation and single point, in our DFT code, 2 runs (171 atoms): 25 s each on one H100.", "r²SCAN force constants by finite differences, in our DFT code, 3 runs (171 atoms): 210 to 912 s each on 8 vCPUs (AMD EPYC, Intel Xeon).", "the molecule F₂ in each method, with its modes, in our DFT code (2 atoms): 127 s on 8 vCPUs (AMD EPYC).", "the molecule O₂ in each method, in our DFT code (2 atoms): 88 s on one H200.", "rough r²SCAN relaxations of a search, in our DFT code (171 atoms): 63 s on 8 vCPUs (AMD EPYC).", "r²SCAN relaxation and single point, in our DFT code (171 atoms): 17 s on one H200.", "single points in HSE06, DD-PBE0, HISS, with the search for lower states, in our DFT code (171 atoms): 40 s on one H200.", "HSE06 relaxation and single point, in our DFT code (171 atoms): 20 s on one H200.", "single points in r²SCAN, HSE06, DD-PBE0, HISS, with the search for lower states, in our DFT code (171 atoms): 133 s on one H200.", "single points in HSE06, with the search for lower states, in our DFT code (171 atoms): 36 s on one H200."]}